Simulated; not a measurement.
{"subject": "Diffusion of one Cu adatom on Cu(111) with Pd in a quarter of its top layer", "series": ["Adatoms on Cu(111) with Pd in a quarter of its top layer, in which the adatom changes", "Cu adatoms on Cu(111), with a solute in a quarter of its top layer, in which the solute changes"], "substrate": "The cell has Cu₆₀Pd₄ and one adatom, in 10.07 × 10.07 Å at 60°, and is 21.7 Å high. It was cut from the fcc crystal (a = 3.561 Å in r²SCAN+rVV10), with close-packed rows along x, and its lowest 32 atoms are held. The added element's arrangement is a chosen model, p(2×2), and wasn't compared with others, such as mixed, clustered or misfitted ones. The clean slab was relaxed in each semilocal method, also from one random shake, which found nothing lower by over 0.02 eV. No other reconstruction was tried, whatever the real face does.", "method": {"r²SCAN+rVV10": "Plane-wave PAW in the DFT code, with a cutoff of 450 eV (the middle of a smooth one), 3 × 3 k-points centred on Γ, Gaussian smearing of 0.15 eV extrapolated to zero, and a dipole correction. Sites and saddles were run without spin, unless a test of each found a lower magnetic state. Each site and saddle is converged to 0.03 eV/Å on DFT's own forces, and each saddle's DFT curvature along its path is negative or nearly zero, unless a doubt says otherwise. Forces had an SCF tolerance of 1e-6 eV an atom, which is looser than the default. Each energy had the default, and the program's search for lower electronic states.", "PBEsol": "Converged in the same way at its own lattice constant (+0.1%), with a cutoff of 420 eV. Its points began at r²SCAN+rVV10's, and it had no search of its own for other sites or paths.", "RPBE": "Converged in the same way at its own lattice constant (+3.2%), with a cutoff of 420 eV. Its points began at r²SCAN+rVV10's, and it had no search of its own for other sites or paths.", "search": "The learned potential PET-MAD-S v1.6.0, corrected to this case's 12 r²SCAN+rVV10 points, proposed the structures. From 10 unlike places it found 2 sites and traced 1 path between sites, and 5 exchanges with one surface atom, of which DFT followed the lowest if it came within about 0.6 eV of the hops. Every energy here is DFT's, but which sites a saddle joins, and the stability of each point in other directions, rest on that corrected potential. An exchange that DFT didn't follow can still end far below the adatom's lowest site.", "left_out": "The energies have no zero-point or thermal part, and no spin–orbit coupling. The cell is neutral, and the surface has no defects but those named."}, "known_errors": ["No measurement on a strained, capped, alloyed or partly covered metal was compared. Against 87 measured barriers on flat faces, mostly of metals, r²SCAN+rVV10's median error is 26% (0.08 eV), more often too high than too low, which misses our mark of 20%. Between cases that share an adatom or a substrate and differ by over 0.1 eV, it has the right order in 169 of 186 pairs, with a mean error of 47% of the mean difference. The measurements have errors too, and those of different laboratories sometimes differ severalfold. On the 67 that all three have, the median errors are 25% in r²SCAN+rVV10, 26% in PBEsol and 19% in RPBE.", "Against 26 measured adsorption energies of metal atoms, nearly all on metals, r²SCAN+rVV10's median error is 26% (0.53 eV; always guessing the measured median gives 15%), and it binds too strongly in 21. That misses our mark of 10%.", "A harder search from other starts, begun on another potential, was made for 24 random cases of this sort. It changed none of 31 barriers by over 0.03 eV, and 2 more had a value in only one of the searches. Rearranged structures are only met by chance, and it met one over 0.1 eV below the usual search's lowest in 1 of those cases. In one its lowest site was 1.6 eV (20%) higher.", "In 15 random cases on flat metals, two more layers with a finer k-mesh and more vacuum changed barriers by a mean of 0.01 eV (2% of their mean size) and at most 0.03 eV, and adsorption energies by a mean of 0.04 eV (1% or less of their mean size) and at most 0.14 eV. In 1 case the larger cell gave no barrier. In one more the two cells' lowest sites were unlike structures, 2.8 eV apart.", "In 11 random cases on flat metals, a wider cell changed barriers by a mean of 0.01 eV (3% of their mean size) and at most 0.07 eV, and adsorption energies by a mean of 0.04 eV (1% of their mean size) and at most 0.11 eV. In one more the two cells' lowest sites were unlike structures, 1.1 eV apart."], "meanings": "An adsorption energy is from the clean slab and the free atom, and is negative where the atom binds. A barrier for hopping is the highest saddle on the lowest route that was found from the adatom's lowest site to a copy of it, less that site's energy. A structure counts as rearranged, and not as a site, if an atom of the slab has left its place, or if the adatom lies over 2 Å below where it would touch the slab from above (by covalent radii).", "energies_eV": {"barrier for hopping, in the easiest direction": {"r²SCAN+rVV10": 0.186, "PBEsol": 0.162, "RPBE": 0.11}, "adsorption energy": {"r²SCAN+rVV10": -3.142, "PBEsol": -3.065, "RPBE": -2.245}}, "agreement_between_methods": ["The barrier for hopping spans 0.076 eV among these 3 methods, or 50% of their mean size.", "The adsorption energy spans 0.897 eV among these 3 methods, or 32% of their mean size.", "They agree on the sign of each energy that more than one of them gives."], "rates_per_second": {"about": "At 25, 100, 250 and 400 °C, for crossing one copy of that saddle from the site that its barrier counts from, by transition-state theory with no tunnelling or recrossing. Every method takes r²SCAN+rVV10's prefactors, which treat the adatom alone, on a held slab, as a quantum harmonic oscillator. The prefactors haven't been checked against measurements, and an error of 0.1 eV in a barrier changes a rate 49-fold at 25 °C and 5.6-fold at 400 °C.", "hopping, in the easiest direction": {"prefactor": "1.9e12, 1.9e12, 1.9e12, 1.9e12 (from vibrations of 2.6, 2.6 and 5.7 THz at the site, and 3.4 and 5.9 THz across the saddle)", "note": "The barrier is under 3 kT from 250 °C in RPBE, and from 400 °C in PBEsol. The motion is then no longer by separate hops, and the rate is only a scale.", "r²SCAN+rVV10": "1.4e9, 6.0e9, 3.1e10, 7.8e10", "PBEsol": "3.5e9, 1.3e10, 5.3e10, 1.2e11", "RPBE": "2.7e10, 6.3e10, 1.7e11, 2.9e11", "fastest_over_slowest": "19, 11, 5.4, 3.7"}}, "routes_in_r²SCAN+rVV10": {"barrier for hopping, in the easiest direction": "Routes of this height span the whole plane. On the corrected potential one of them has 2 moves, of 2.9 and 2.9 Å, and advances by (2.5, 4.4) Å."}, "sites_and_saddles_in_r²SCAN+rVV10": {"lowest site": {"place": "an fcc hollow (above no atom of the second layer)", "nearest_neighbours_A": "3 Cu at 2.35", "height_over_the_clean_slab's_outermost_atom_A": 1.71, "most_displaced_atom_of_the_slab": "Cu, by 0.05 Å", "adatom's_Bader_charge_e": 0.09, "adatom's_Hirshfeld_moment_muB": 0.0, "change_in_the_work_function_eV": -0.36, "atoms_around_the_adatom_A": "Cu 0.00 0.00 0.00; Cu 1.29 -0.75 -1.82; Cu 0.00 1.49 -1.82; Cu -1.29 -0.75 -1.82; Pd 2.51 1.45 -1.67; Pd -2.52 1.45 -1.67; Pd 0.00 -2.90 -1.67; Cu 1.26 0.73 -3.86; Cu -1.26 0.73 -3.86; Cu 0.00 -1.46 -3.86"}, "saddle of the hop": {"energy_over_the_lowest_site_eV": 0.186, "place": "0.2 Å from a bridge", "nearest_neighbours_A": "1 Cu at 2.28, 1 Pd at 2.42", "height_over_the_clean_slab's_outermost_atom_A": 1.84, "most_displaced_atom_of_the_slab": "Cu, by 0.11 Å", "adatom's_Bader_charge_e": 0.12, "adatom's_Hirshfeld_moment_muB": 0.0, "change_in_the_work_function_eV": -0.38, "adatom's_rough_share_of_the_motion_along_the_path": 0.96, "atoms_around_the_adatom_A": "Cu 0.00 0.00 0.00; Cu 1.06 -0.01 -2.02; Pd -1.53 0.00 -1.87; Cu -0.22 -2.14 -1.82; Cu -0.22 2.14 -1.82; Cu 2.30 -2.18 -1.90; Cu 2.30 2.18 -1.91; Cu -2.75 2.19 -1.91; Cu -2.76 -2.19 -1.90; Pd 3.56 0.00 -1.83; Cu -0.24 -0.73 -4.00"}, "other site 1": {"energy_over_the_lowest_site_eV": 0.02, "place": "an hcp hollow (above an atom of the second layer)", "nearest_neighbours_A": "3 Cu at 2.35", "height_over_the_clean_slab's_outermost_atom_A": 1.7, "most_displaced_atom_of_the_slab": "Cu, by 0.06 Å", "adatom's_Bader_charge_e": 0.09, "adatom's_Hirshfeld_moment_muB": 0.0, "change_in_the_work_function_eV": -0.36, "atoms_around_the_adatom_A": "Cu 0.00 0.00 0.00; Cu 1.29 0.75 -1.81; Cu 0.00 -1.49 -1.81; Cu -1.29 0.75 -1.81; Pd 2.51 -1.45 -1.65; Pd 0.00 2.90 -1.66; Pd -2.52 -1.45 -1.66; Cu 0.00 0.00 -3.85"}}, "clean_surface": {"work_function_eV": {"r²SCAN+rVV10": 4.99, "PBEsol": 5.03, "RPBE": 4.68}, "top_layer's_d_band_centre_from_the_Fermi_level_eV": {"r²SCAN+rVV10": {"Cu": -2.49, "Pd": -2.48}}}, "free_atom": {"moment_muB": {"r²SCAN+rVV10": 1.0, "PBEsol": 1.0, "RPBE": 1.0}}, "run_times": ["r²SCAN+rVV10 relaxation of a bulk metal in the DFT code (1 atoms): 8 s on 8 vCPUs (AMD EPYC).", "r²SCAN+rVV10 relaxation of a clean slab (64 atoms): 311 s on 16 vCPUs (AMD EPYC).", "search for sites and paths on the learned potential PET-MAD-S v1.6.0 (65 atoms): 444 s on 8 vCPUs (AMD EPYC).", "r²SCAN+rVV10 single points that steer the search in the DFT code, 2 runs (65 atoms): 166 to 211 s each on 16 vCPUs (AMD EPYC, Intel Xeon).", "search for sites and paths on the learned potential PET-MAD-S v1.6.0, corrected to the DFT points so far, 2 runs (65 atoms): 232 to 278 s each on 8 vCPUs (AMD EPYC, Intel Xeon).", "r²SCAN+rVV10 points that settle a minimum, and its search for lower states, in the DFT code, 2 runs (65 atoms): 514 to 637 s each on 16 vCPUs (Intel Xeon).", "r²SCAN+rVV10 points that settle a saddle, and its search for lower states, in the DFT code (65 atoms): 368 s on 16 vCPUs (AMD EPYC).", "r²SCAN+rVV10 single point of a clean slab, with the search for lower states, in the DFT code (64 atoms): 646 s on 16 vCPUs (Intel Xeon).", "r²SCAN+rVV10 states of a free atom in the DFT code (1 atoms): 31 s on 8 vCPUs (AMD EPYC).", "r²SCAN+rVV10 single points for the adatom's vibrations in the DFT code, 2 runs (65 atoms): 252 to 299 s each on 16 vCPUs (AMD EPYC, Intel Xeon).", "PBEsol relaxation of a bulk metal in the DFT code (1 atoms): 7 s on 8 vCPUs (AMD EPYC).", "PBEsol relaxation of a clean slab, 2 runs (64 atoms): 16 to 176 s each on 16 vCPUs (AMD EPYC).", "PBEsol single point of a clean slab, with the search for lower states, in the DFT code (64 atoms): 378 s on 16 vCPUs (Intel Xeon).", "PBEsol states of a free atom in the DFT code (1 atoms): 11 s on 8 vCPUs (AMD EPYC).", "PBEsol points that settle a minimum, and its search for lower states, in the DFT code, 2 runs (65 atoms): 214 to 294 s each on 16 vCPUs (AMD EPYC, Intel Xeon).", "PBEsol points that settle a saddle, and its search for lower states, in the DFT code (65 atoms): 354 s on 16 vCPUs (AMD EPYC).", "RPBE relaxation of a bulk metal in the DFT code (1 atoms): 6 s on 8 vCPUs (AMD EPYC).", "RPBE relaxation of a clean slab, 2 runs (64 atoms): 33 to 198 s each on 16 vCPUs (AMD EPYC).", "RPBE single point of a clean slab, with the search for lower states, in the DFT code (64 atoms): 201 s on 16 vCPUs (Intel Xeon).", "RPBE states of a free atom in the DFT code (1 atoms): 11 s on 8 vCPUs (AMD EPYC).", "RPBE points that settle a minimum, and its search for lower states, in the DFT code, 2 runs (65 atoms): 263 to 479 s each on 16 vCPUs (Intel Xeon).", "RPBE points that settle a saddle, and its search for lower states, in the DFT code (65 atoms): 230 s on 16 vCPUs (AMD EPYC)."]}